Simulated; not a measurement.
{"formula": "BaPtSi", "space_group": "P2_13", "property": "core-level binding energy in X-ray photoemission", "of": {"line": "Si 2p3/2"}, "method": {"name": "HSE06 without the valence electrons' spin–orbit coupling, with a core electron lifted to the Fermi level on one atom in a supercell of 24 atoms, and the valence electrons relaxed (ΔSCF)", "program": "dft", "known_error": "In our tests without moments, this calculation in HSE06 missed 25 measured lines of B to Ti by 0.45 eV on average, mostly on the low side."}, "notes": ["The energies are the calculation's own, with no measured line to set their scale. In the supercell, the DFT code's search for a lower state of the electrons was off. Satellites, vibrations and surfaces are left out."], "values": {"binding_energy_from_the_fermi_level_eV": 98.76, "counted_from": "the Fermi level"}, "structure": {"cell": {"a": 6.677}, "sites": [["Ba", "4a", 0.3634, 0.3634, 0.3634], ["Pt", "4a", 0.0944, 0.0944, 0.0944], ["Si", "4a", 0.6528, 0.6528, 0.6528]], "relaxed_in": "r²SCAN", "starting_structure": "a calculated one from the Materials Project"}, "ground_state": {"method": "r²SCAN", "program": "dft", "energy_above_hull_meV_per_atom": 0, "magnetic_order": "none"}, "notes_on_the_results": {"notes": ["The same calculation in plain r²SCAN gives 100.37 eV. Part of that difference is the core's own, and alike in all of the element's crystals."]}, "run_times": {"this_property": ["HSE06 single point (12 atoms, 128 k-points): 82 s on 16 vCPUs (AMD EPYC).", "HSE06 ΔSCF core-level binding energy from a ground state and a spin-polarised core-hole run (24 atoms, 4×4×4 k-mesh): 16 min on 32 vCPUs (AMD EPYC).", "r²SCAN single point (12 atoms, 128 k-points): 13 s on 4 vCPUs (AMD EPYC).", "r²SCAN ΔSCF core-level binding energy from a ground state and a spin-polarised core-hole run (24 atoms, 4×4×4 k-mesh): 71 s on 16 vCPUs (AMD EPYC).", "Together these used 9.3 vCPU-hours."]}}